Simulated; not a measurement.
{"formula": "Ag3SbS4", "space_group": "I-42m", "property": "effective masses", "method": {"name": "r²SCAN without spin–orbit coupling or phonons, as the bare bands' conductivity masses, averaged over each edge's carriers at 300 K", "program": "The DFT code and BoltzTraP2 26.3.1"}, "notes": ["A carrier's mass is the harmonic mean over directions.", "The distance to the next band is the least at one k-point, among the states within 0.1 eV of the edge.", "A density-of-states mass gives the effective density of states at 300 K, and can lie under the conductivity mass where a band isn't parabolic.", "Spin–orbit coupling on its heavy atoms can change the masses markedly.", "Spin–orbit coupling splits a degenerate valence top, and can make the holes' density-of-states mass lighter.", "The remaining notes are on the crystal's structure and ground state.", "r²SCAN puts Cu's and Ag's filled d levels too high, so such a compound's gap is typically 0.6 to 1.1 eV too narrow, and can close."], "caution": "Some of these results are doubtful; see the notes after them.", "structure": {"cell": {"a": 5.814, "c": 11.476}, "sites": [["Ag", "2a", 0, 0, 0], ["Ag", "4d", 0, 0.5, 0.25], ["Sb", "2b", 0, 0, 0.5], ["S", "8i", 0.2356, 0.2356, 0.3796]], "relaxed_in": "r²SCAN", "starting_structure": "a calculated one from the Open Quantum Materials Database"}, "values": {"electron_mass_mₑ": 0.14, "electron_masses_by_direction_mₑ": {"in the ab plane": 0.14, "along c": 0.14}, "electron_density_of_states_mass_mₑ": 0.12, "effective_density_of_conduction_states_at_300_K_per_cm3": 1.1e+18, "conduction_bottom_at": "Γ", "distance_to_the_next_conduction_band_eV": 2.12, "hole_mass_mₑ": 0.9, "hole_masses_by_direction_mₑ": {"in the ab plane": 0.99, "along c": 0.76}, "hole_density_of_states_mass_mₑ": 2.4, "effective_density_of_valence_states_at_300_K_per_cm3": 9.1e+19, "valence_top_at": "Γ", "distance_to_the_next_valence_band_eV": 0.0}, "ground_state": {"method": "r²SCAN", "program": "dft", "energy_above_hull_meV_per_atom": 14, "magnetic_order": "none"}, "notes_on_the_results": {"notes": ["Two bands meet at the valence top.", "The gap of these bands, 0.50 eV, is well under HSE06's with spin–orbit coupling, 1.14, so a light band's mass is probably too light."], "on_the_method": {"known_error": "These bands' gap is far from HSE06's, which our tests don't cover, and a light band's mass can then be off by a factor of two or more."}}, "run_times": {"this_property": ["r²SCAN single point with band energies (8 atoms, 147 k-points, bands at 30 k-points): 9 s on 4 vCPUs (AMD EPYC).", "r²SCAN single point with band energies, 5 runs (8 atoms, 147 k-points): from 13 s (bands at 320 k-points) to 30 s (bands at 259 k-points) on 16 vCPUs, summing to 89 s.", "BoltzTraP2, band interpolation and Boltzmann transport (8 atoms, 4 bands, 692 irreducible k-points): 20 s on 4 vCPUs (AMD EPYC).", "Together these used 26 vCPU-minutes."]}}